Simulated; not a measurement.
{"formula": "La4PdPtI2", "space_group": "P2/m", "property": "electric field gradients and quadrupole couplings", "method": {"name": "r²SCAN+rVV10", "program": "dft", "known_error": "In our tests on 74 crystals, 83 quadrupole couplings of various elements lay typically 10% from the measured ones, and within 25% four times in five, though small ones can be far off."}, "notes": ["The gradients are for atoms at rest. Vzz is the tensor's principal value of largest size. A coupling is the size of eQVzz/h, for the isotope's tabulated quadrupole moment Q (Stone, IAEA, INDC(NDS)-0833, 2021). A site's number counts its element's sites in the structure's order.", "Spin–orbit coupling is left out, which can move the gradients at and beside Pt and I. In our tests it moved some heavy elements' by next to nothing, and Bi's in Bi₂Se₃ by over half."], "caution": "Some of these results are doubtful; see the notes after them.", "values": {"sites": {"La1": {"Vzz_1e21_V_per_m2": 1.65, "asymmetry": 0.47, "isotope": "139La", "quadrupole_coupling_size_MHz": 8.2, "highest_NQR_line_MHz": 1.72}, "La2": {"Vzz_1e21_V_per_m2": -1.16, "asymmetry": 0.01, "isotope": "139La", "quadrupole_coupling_size_MHz": 5.79, "highest_NQR_line_MHz": 1.24}, "Pd": {"Vzz_1e21_V_per_m2": null}, "Pt": {"Vzz_1e21_V_per_m2": null}, "I1": {"Vzz_1e21_V_per_m2": 4.86, "asymmetry": 0.07, "Vzz_axis": "at 42° to its shortest bond (to La)", "isotope": "127I", "quadrupole_coupling_size_MHz": 80.8, "highest_NQR_line_MHz": 24.2}, "I2": {"Vzz_1e21_V_per_m2": 5.35, "asymmetry": 0.16, "Vzz_axis": "at 44° to its shortest bond (to La)", "isotope": "127I", "quadrupole_coupling_size_MHz": 88.9, "highest_NQR_line_MHz": 26.5}}}, "structure": {"cell": {"a": 7.433, "b": 4.304, "c": 8.528, "beta": 106.87}, "sites": [["La", "2m", 0.2721, 0, 0.8094], ["La", "2n", 0.2337, 0.5, 0.1918], ["Pd", "1a", 0, 0, 0], ["Pt", "1e", 0.5, 0.5, 0], ["I", "1f", 0, 0.5, 0.5], ["I", "1g", 0.5, 0, 0.5]], "relaxed_in": "r²SCAN+rVV10", "starting_structure": "a calculated one from the Alexandria database"}, "ground_state": {"method": "r²SCAN+rVV10", "program": "dft", "energy_above_hull_meV_per_atom": 1, "magnetic_order": "none"}, "notes_on_the_results": {"notes": ["In 10²¹ V/m², Vzz comes out as −5.87 (asymmetry 0.19) at Pd and −11.7 (asymmetry 0.12) at Pt. That isn't given as a value, since it's what is left of large parts that cancel, on which our codes have disagreed.", "By Löwdin's projections, I1's p orbital along the axis of Vzz holds 1.72 electrons, and the two across it 1.79 each on average; I2's p orbital along the axis of Vzz holds 1.72 electrons, and the two across it 1.79 each on average. These counts move charge from anions to cations, so they compare only between sites with like neighbours, and to about 0.03 electron. In our tests an imbalance of under 0.2 electron followed the gradient poorly.", "At La1 and La2, a coarser mesh of k-points may change the gradient by up to a quarter, or by 0.04 × 10²¹ V/m² where it is small."]}, "run_times": {"this_property": ["r²SCAN+rVV10 single point with electric field gradients, 2 runs (8 atoms): 28 s (756 k-points) and 66 s (1,560 k-points) on 16 vCPUs (Intel Xeon).", "r²SCAN+rVV10 single point (8 atoms, 336 k-points): 83 s on 16 vCPUs (Intel Xeon).", "Together these used 47 vCPU-minutes."]}}